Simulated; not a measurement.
{"formula": "YbCN3H3", "space_group": "P6_3/m", "property": "optical response and colour of a metal", "method": {"name": "r²SCAN", "program": "dft", "known_error": "In our tests on 21 metals, its reflectance near 633 nm missed the measured one by 4 percentage points in the median, but by 19 to 28 in copper, TiN and AuAl₂, and in an earlier test by 38 in VN."}, "notes": ["The spectrum is that of independent particles, without local fields or spin–orbit coupling. The free electrons' damping isn't calculated, but taken as 0.1 eV. The transitions between bands are smeared by 0.1 eV, and their lifetimes, which would smooth peaks and dips, are left out.", "A reflectance is a flat surface's at normal incidence, and the colour is that of its mirror reflection in daylight. They and ε are means over polarisations. The film is free-standing and has that mean ε, and the sunlight is AM1.5G. The sphere is far smaller than the wavelength, and a value for a range is a mean over photon energy.", "Correlation, which makes the electrons of a narrow f band heavier, is left out, so the real plasma energies are probably lower. r²SCAN misplaces the f levels of Yb, so the transitions from or to them are unreliable.", "The remaining notes are on the crystal's structure and ground state.", "r²SCAN binds trivalent Yb too weakly, by about 0.6 eV for each Yb atom beyond its usual error, and divalent YbCl₂ by 0.4, in our tests against measurement."], "caution": "Some of these results are doubtful; see the notes after them.", "values": {"unscreened_plasma_energy_of_free_electrons_eV": null, "polarisation_of_plasmon_and_onset": "none, as they are those of the mean ε", "lowest_plasmon_eV": null, "interband_onset_eV": null, "reflectance_percent": {"450 nm": 9, "550 nm": 7, "633 nm": 18, "650 nm": 19}, "permittivity_at_633_nm": {"ε1": 2.5, "ε2": 3.6}, "interband_ε2": {"0.5 eV": 1.5, "0.75 eV": 1.2, "1 eV": 1.3, "1.25 eV": 1.3, "1.5 eV": 2.6, "2 eV": 3.4, "3 eV": 0.97, "5 eV": 0.9}, "colour_CIELAB": {"L*": 38, "a*": 16, "b*": 3, "C*": 16}, "sunlight_absorbed_by_an_opaque_piece_percent": 86, "daylight_through_a_10_nm_film_percent": 83, "width_of_hyperbolic_range_eV": 0.0, "absorption_of_a_small_sphere_in_water_um2_per_um3": {"400 to 700 nm": 10, "700 to 1350 nm": 4.2}, "mean_interband_ε2_from_800_to_2500_nm": 1.5}, "structure": {"cell": {"a": 5.31, "c": 6.602}, "sites": [["Yb", "2b", 0, 0, 0], ["C", "2c", "1/3", "2/3", 0.25], ["N", "6h", 0.1028, 0.3914, 0.25], ["H", "6h", 0.4895, 0.0793, 0.25]], "relaxed_in": "r²SCAN", "starting_structure": "a measured one from the Crystallography Open Database"}, "ground_state": {"method": "r²SCAN", "program": "dft", "energy_above_hull_meV_per_atom": 69, "magnetic_order": "none"}, "notes_on_the_results": {"notes": ["In this method it is a semimetal, whose few free carriers depend on how the Fermi level is smeared. Their plasma energy comes out about 0.8 eV, which is too rough to count as a value, and the plasmon gets none either.", "Up to 8 eV, the mean ε₂ of the transitions between bands has local peaks of 3.9 at 1.7 eV, 4.8 at 6.4 eV and 2.7 at 7.7 eV. It is already over 1 at 0.3 eV, the lowest energy that is looked at, so no onset is given. But it falls under 1 higher up. Counting only energies below 5 eV, it stays there longest from 2.87 eV, and that stretch ends at 5.02 eV.", "Between 0.5 and 5 eV, a small sphere of it in water absorbs with its most prominent peak at 2.04 eV, where its cross-section for each volume is 17 μm² per μm³ and ε is 1.7 + 2.8i for the polarisation that absorbs most. The sphere's plasmon needs ε₁ near −3.5 and a small ε₂.", "The remaining notes are on the crystal's structure and ground state.", "r²SCAN puts ytterbium's filled 4f states too high, which often closes a gap. In that functional the crystal's electrons nearly fill whole bands, so the real one may well be a semiconductor.", "Spin–orbit coupling takes the ground state's density of states at the Fermi level from 0.22 to 1.00 per eV per atom. So large a change may come from a sharp peak, and is then unreliable."]}, "run_times": {"this_property": ["r²SCAN single point with independent-particle optics (16 atoms, 448 k-points, 65 empty bands): 33 min on 4 vCPUs (AMD EPYC)."]}}